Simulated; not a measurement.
{"material": "Pnma CaZrO₃(100) on Fm-3m Ir(100)", "what": "A dielectric film's permittivity, and the inverse capacitance of its ideal interface, calculated in r²SCAN+rVV10", "check_against_measurements": "The interface capacitance from this method failed its check against measurements, so it is only an ideal, abrupt interface's and shouldn't be taken for a real device's. On six measured capacitors it did worse than guessing, being about 60 m²/F too low for two of amorphous Al₂O₃, for which sapphire stood in, and from 7 too low to 9 too high for the others. The permittivities were far better than guessing, but also missed the bars that were set beforehand: the static one through a few crystals with soft modes, and the electronic one narrowly.", "cell": {"method": "Both lattices are from r²SCAN+rVV10 in VASP, and the electrode is strained to fit the film. This is the pair's smallest fit, whose faces needn't be those that would grow. The learned potential PET-MAD, with D3's dispersion, relaxed 32 placings and chose the endings and how the two lie. r²SCAN+rVV10 in our DFT code then relaxed the stack to 0.01 eV/Å, within any symmetry that it nearly had, and with the electrode's last 3 Å held where that potential left it. The DFT runs have no spin. It wasn't searched for unstable modes, and nothing tests whether the two would react.", "film": {"bulk_lattice_lengths_A": [5.766, 7.999, 5.572], "atoms": 90, "thickness_between_outer_atoms_A": 24.9, "plane_at_the_interface_before_relaxing": "2 O"}, "electrode": {"bulk_lattice_lengths_A": [3.833, 3.833, 3.833], "atoms": 30, "thickness_between_outer_atoms_A": 7.6, "plane_at_the_interface_before_relaxing": "6 Ir", "strain_in_the_plane": "+2.8% and −1.6%"}, "shortest_distance_across": "2.02 Å, from the electrode's Ir to the film's O"}, "definitions": "The permittivity is along the film's normal. For a film of thickness t, 1/C per area is t/(ε ε₀) plus this one interface's inverse capacitance, and a capacitor's other interface adds its own. t counts from where the film would begin if all its atoms had the density of its middle, and each Å by which that plane is moved into the film adds 11.29/ε m²/F. A negative value only means that the film acts thinner than t. The added oxide thickness is the same quantity in Å of SiO₂. The electrode's imperfect screening is included. A small part of that, the Fermi level's rise within its bands, was worked out from its levels outside the program. Here t counts from 1.09 Å above the electrode's highest atom. Our DFT code's own output counts t from the input's dielectric_boundary, midway between the two sides, and lacks that small part, so it prints another value.", "with_relaxed_ions": {"method": "r²SCAN+rVV10, on 5×3 k-points with 0.15 eV of Gaussian smearing. A charged sheet over the film draws in 3×10¹² electrons per cm², and the values come from a straight line through the potential's change in the film. The ions relax in its field, at 0 K, with the film free along its normal and in shear but clamped in its plane. Constant forces cancel those that the first relaxation left.", "program": "Our DFT code (PAW, 500 eV)", "known_error": "The permittivity was a median of 4% from measurements at room temperature, on 39 crystals, but four of the five measured above 30 came out 18 to 110% too high. The inverse capacitance failed its check, and in trials on about 40 stacks a thicker film, a tighter relaxation or an electrode's finer k-mesh moved it by up to 0.8 m²/F, but for one that then fell into another structure.", "errors_from_the_lines_bend_and_any_leak_alone": {"permittivity": 0.05, "inverse_capacitance_m2_per_F": 0.01}, "static_permittivity": 27.8, "inverse_interface_capacitance_m2_per_F": 0.0, "added_oxide_thickness_A": 0.0}, "with_frozen_ions": {"method": "r²SCAN+rVV10, on 5×3 k-points with 0.15 eV of Gaussian smearing. A charged sheet over the film draws in 3×10¹² electrons per cm², and the values come from a straight line through the potential's change in the film. The ions are frozen.", "program": "Our DFT code (PAW, 500 eV)", "known_error": "The permittivity was 5% too high on average, against 36 measured crystals. This inverse capacitance wasn't compared with measurements. A k-mesh twice as fine moved it by up to 0.3 m²/F on ten electrodes. VASP repeated it within 0.5 on five of the six stacks that had a value in both codes.", "errors_from_the_lines_bend_and_any_leak_alone": {"permittivity": 0.002, "inverse_capacitance_m2_per_F": 0.02}, "electronic_permittivity": 4.32, "inverse_interface_capacitance_m2_per_F": -1.0, "added_oxide_thickness_A": -0.4}, "bulk_crystal": {"method": "The dielectric response of the film's bulk crystal in r²SCAN+rVV10, along the film's normal, at 0 K and in a fixed cell", "program": "our DFT code", "known_error": "Against measurements, the electronic value was 5% too high on average (41 crystals). The static one was a median of 5% off (43), but up to 60% too high where a mode is soft, and over three times too high in rutile.", "warnings": ["Some of these results are doubtful; see the notes after them."], "pressure_at_this_lattice_GPa": -0.7, "static_permittivity": 28.4, "electronic_permittivity": 4.32, "notes_on_the_results": {"warnings": ["The static dielectric tensor may be off by 0.2% because a polar mode is soft. Rerun with .accuracy('high') and without any SCF tolerance, then compare the two tensors."]}}, "structure": {"about": "As relaxed above. The first 90 atoms are the film's.", "cell_in_the_plane_A": [[5.572, 0.0], [0.0, 7.999]], "symbols": "O O Ca O Zr Zr O Ca O O O O Ca O Zr Zr O Ca O O O O Ca O Zr Zr O Ca O O O O Ca O Zr Zr O Ca O O O O Ca O Zr Zr O Ca O O O O Ca O Zr Zr O Ca O O O O Ca O Zr Zr O Ca O O O O Ca O Zr Zr O Ca O O O O Ca O Zr Zr O Ca O O Ir Ir Ir Ir Ir Ir Ir Ir Ir Ir Ir Ir Ir Ir Ir Ir Ir Ir Ir Ir Ir Ir Ir Ir Ir Ir Ir Ir Ir Ir", "positions_A": "3.67 3.91 40.00; 3.67 0.19 40.00; 2.88 6.05 39.33; 0.52 2.05 39.51; 5.37 0.15 39.08; 5.37 3.95 39.08; 5.22 6.05 39.05; 2.70 2.05 39.03; 1.66 4.47 38.02; 1.66 7.63 38.02; 4.53 3.62 37.33; 4.53 0.49 37.33; 0.08 6.05 36.61; 2.15 2.05 36.54; 2.71 0.06 36.30; 2.71 4.05 36.30; 3.36 6.05 36.12; 5.46 2.05 35.89; 1.08 4.52 35.11; 1.08 7.58 35.11; 3.85 3.60 34.54; 3.85 0.50 34.54; 2.67 6.05 33.72; 0.57 2.05 33.62; -0.05 0.04 33.38; -0.05 4.06 33.38; 4.92 6.05 33.15; 2.83 2.05 33.10; 1.65 4.52 32.25; 1.65 7.58 32.24; 4.44 3.59 31.66; 4.44 0.51 31.66; 0.04 6.05 30.81; 2.15 2.05 30.76; 2.75 0.05 30.52; 2.75 4.05 30.52; 3.35 6.05 30.27; 5.46 2.05 30.22; 1.06 4.51 29.37; 1.06 7.59 29.36; 3.85 3.59 28.79; 3.84 0.51 28.78; 2.67 6.05 27.94; 0.57 2.05 27.88; -0.04 0.05 27.64; -0.04 4.05 27.64; 4.93 6.05 27.40; 2.82 2.05 27.35; 1.65 4.51 26.50; 1.65 7.59 26.48; 4.43 3.59 25.92; 4.44 0.51 25.90; 0.04 6.06 25.06; 2.14 2.05 25.01; 2.75 0.05 24.76; 2.75 4.05 24.77; 3.35 6.05 24.52; 5.46 2.06 24.47; 1.06 4.51 23.63; 1.07 7.58 23.60; 3.85 3.57 23.06; 3.84 0.51 23.02; 2.67 6.06 22.18; 0.58 2.05 22.12; -0.05 0.05 21.88; -0.04 4.05 21.90; 4.93 6.05 21.65; 2.83 2.07 21.57; 1.65 4.49 20.76; 1.63 7.58 20.70; 4.40 3.57 20.22; 4.43 0.50 20.15; 0.05 6.08 19.29; 2.18 2.04 19.16; 2.74 8.03 19.00; 2.75 4.07 19.02; 3.38 6.04 18.81; 5.45 2.09 18.75; 1.06 4.53 17.89; 1.11 7.55 17.78; 3.97 3.63 17.36; 3.88 0.38 17.24; 2.73 6.05 16.49; 0.50 2.02 16.53; -0.03 0.10 16.03; 0.00 4.01 16.07; 4.96 6.05 15.77; 2.76 2.09 16.13; 1.94 4.15 15.47; 1.84 7.64 15.08; 1.87 6.31 6.00; 3.26 4.97 7.81; 1.87 6.31 9.73; 3.26 5.00 11.68; 1.88 6.29 13.46; 1.87 3.64 6.00; 3.26 2.31 7.81; 1.86 3.65 9.74; 3.21 2.31 11.66; 1.89 3.66 13.51; 1.87 0.97 6.00; 3.26 7.64 7.81; 1.86 0.96 9.75; 3.30 7.63 11.68; 1.87 1.02 13.51; 4.65 6.31 6.00; 0.47 4.97 7.81; 4.65 6.31 9.76; 0.48 4.99 11.68; 4.66 6.27 13.61; 4.65 3.64 6.00; 0.47 2.31 7.81; 4.66 3.64 9.73; 0.50 2.31 11.68; 4.64 3.61 13.45; 4.65 0.97 6.00; 0.47 7.64 7.81; 4.65 0.97 9.76; 0.45 7.64 11.66; 4.64 0.99 13.48"}, "run_times": ["structure search with the learned potential PET-MAD and D3 (120 atoms): 271 s on 16 vCPUs (AMD EPYC).", "r²SCAN+rVV10 relaxation of the stack in our DFT code (120 atoms): 428 s on 16 vCPUs (AMD EPYC).", "r²SCAN+rVV10 gating of the stack with frozen ions in our DFT code (120 atoms): 838 s on 16 vCPUs (AMD EPYC).", "r²SCAN+rVV10 gating of the stack with relaxed ions in our DFT code (120 atoms): 2,938 s on 32 vCPUs (Intel Xeon).", "r²SCAN+rVV10 dielectric response of the bulk crystal in our DFT code (20 atoms): 109 s on 16 vCPUs (AMD EPYC)."]}